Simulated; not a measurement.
{"property": "XPS core-level shifts at a defect", "host": "bulk 2H-MoS₂", "formula": "MoS2", "space_group": "P6_3/mmc", "defect": "C on a site of S next to an interstitial H", "symbol": "C_S–H_i(-1)", "charge": -1, "series": ["Core-level shifts of C in bulk 2H-MoS₂", "Core-level shifts of the host's atoms around a guest on a site of S next to an interstitial H in bulk 2H-MoS₂"], "method": "Every value is calculated by DFT, and not measured, in the plane-wave PAW program VASP 6.6.1. The cell has 120 sites, on the measured lattice (Physical Review B 65, 0921051, 2002), with one mean-value k-point, a cutoff of 410 eV and the PAW files C, H, Mo_sv and S_GW. The start is the lowest state of this charge in an earlier search of many sites, shapes and spins, in r²SCAN and HSE06. Its relaxation is in the meta-GGA r²SCAN, as a closed shell. That state's bonds, charges and core levels are used to choose at most three atoms, within 5.5 Å of the defect. On that structure, r²SCAN, the screened hybrid HSE06 and the GGA PBEsol give each one's binding energy as the difference of two total energies (ΔSCF), without and with a whole core hole. Its electron leaves the cell, the valence electrons relax, and the atoms and the other core electrons are held. The hole has no spin, and there is no spin–orbit coupling. Such an energy holds a constant of the PAW file, so only its shift is given, from a reference in the same supercell. Our own code aligns each cell with the perfect one by its far atoms' core levels, and takes out the potential of a charged defect's images, as Kumagai and Oba's point charges (Phys. Rev. B 89, 195205) in the crystal's calculated static permittivity. Bader charges are from critic2, with the smooth valence density summed in the whole density's basins, so they can differ from all-electron ones. The warm-ups start from neutral atoms' density, which in a charged cell draws a harmless warning from VASP's mixer (BRMIX).", "definitions": "A positive shift is to a higher binding energy. It's that between two peaks of one sample, with one Fermi level, in the limit of few defects. A defect that moves the Fermi level also moves all the peaks together, which isn't counted. A charged defect's own potential is counted, with no screening by free carriers or by a nearby defect of the other sign. The initial-state part is from the Kohn–Sham core level in the ground state, and the screening part is the rest, which is negative where the electrons screen the hole better than at the reference. The final state is the one that an SCF with a closed shell reached, and there are no satellites, widths or intensities. Few atoms lie beside a dilute defect, so a shift doesn't show that its peak could be seen. A small v is a vacancy.", "lab_check": "This method missed its lab check, whose mark was a mean miss of 25%. On 36 shifts of a host's atom with one or two known bonds changed, r²SCAN's mean miss was 0.63 eV, or 56% of the measured shifts' mean size (59% in HSE06 and 52% in PBEsol). Of the 34 that were measured at 0.3 eV or more, it gave 33 the right sign and 1 almost no shift, but it gave the smaller shift of Si–H in silicon the wrong sign. All are lines of O, C, Si, Ge or As, so no metal's line was checked, and none was measured at a lone defect in a bulk crystal. They are of the same bond at a surface, at an interface or in a film, where its strain, screening and charge differ. Our shift was too large in 13 of the 14 where our defect was charged (mostly O–H), and too small in 15 of the 22 where it was neutral. On 6 shifts between two forms of a guest, mostly in heavily doped or implanted samples, r²SCAN's mean miss was 2.55 eV (89%), with every sign right. Most of that miss is from two shifts in SiO₂ between forms of opposite charge, which it made about 2.5 times too large.", "known_error": "In our tests in r²SCAN, a cell about twice as large moved 35 shifts at 16 charged defects by a mean 0.02 eV (1.5% of their mean size) and at most 0.08, and 12 shifts at 6 neutral ones by a mean 0.04 eV (6%) and at most 0.15, at a deep defect in silicon. A cutoff of 600 eV with harder PAW files for the light elements moved 20 shifts by a mean 0.01 eV (0.7%). Like atoms' core levels in the perfect cells differ by up to 0.04 eV, and mostly by under 0.01, so a shift of under 0.1 eV means little. Searching 61 defects again, with three times the random moves, found a lower state at 7 of their 183 stable charges (4%).", "notes": ["A list of an atom's neighbours stops at twelve or fourteen, and may skip mere contacts, so more atoms can lie within its range of lengths.", "H has no core level.", "In our test on one pair of gas molecules, the frozen core of this PAW file for Mo made the Mo 3d shift 7% larger than all-electron ΔSCF's in PySCF.", "In our tests on a few gas molecules, the frozen core of this PAW file for S made S 2p shifts about 6% larger than all-electron ΔSCF's in PySCF."], "lines": [{"line": "C 1s", "atom": "C2", "which": "the defect's own C", "neighbours_in_r²SCAN": "1 H at 1.09 Å and 3 Mo at 2.11 Å", "Bader_charge_in_r²SCAN_e": -0.87, "against": "the line of C_S(-2) in the same crystal", "shift_eV": {"r²SCAN": 0.96, "HSE06": 0.99, "PBEsol": 0.84}, "agreement_between_methods": "The three methods agree on the sign. They span 0.15 eV, or 16% of their mean size.", "parts_in_r²SCAN_eV": {"initial_state": 0.54, "screening": 0.42}, "alignment_and_images_included_in_r²SCAN_eV": 0.26, "reference_sites_in_r²SCAN": [{"neighbours": "3 Mo at 2.02 to 2.03 Å", "Bader_charge_e": -0.96}]}, {"line": "Mo 3d", "atom": "Mo4", "which": "the Mo whose bonds the defect changes most, or one of several such, which is on or near a site of its own, 2.1 Å from the nearest part of the defect", "neighbours_in_r²SCAN": "1 C at 2.11 Å and 5 S at 2.40 to 2.41 Å", "Bader_charge_in_r²SCAN_e": 1.3, "against": "the line of Mo in the perfect crystal", "shift_eV": {"r²SCAN": -0.65, "HSE06": -0.67, "PBEsol": -0.62}, "agreement_between_methods": "The three methods agree on the sign. They span 0.05 eV, or 8% of their mean size.", "parts_in_r²SCAN_eV": {"initial_state": -0.69, "screening": 0.04}, "alignment_and_images_included_in_r²SCAN_eV": -0.3, "reference_sites_in_r²SCAN": [{"neighbours": "6 S at 2.40 Å", "Bader_charge_e": 1.26}]}, {"line": "S 2p", "atom": "S6", "which": "of the S at and around the defect, the one with the largest initial-state shift, which is on or near a site of its own, 2.8 Å from the nearest part of the defect", "neighbours_in_r²SCAN": "3 Mo at 2.40 Å and 1 C at 2.75 Å", "Bader_charge_in_r²SCAN_e": -0.63, "against": "the line of S in the perfect crystal", "shift_eV": {"r²SCAN": -0.53, "HSE06": -0.54, "PBEsol": -0.5}, "agreement_between_methods": "The three methods agree on the sign. They span 0.04 eV, or 8% of their mean size.", "parts_in_r²SCAN_eV": {"initial_state": -0.54, "screening": 0.01}, "alignment_and_images_included_in_r²SCAN_eV": -0.3, "reference_sites_in_r²SCAN": [{"neighbours": "3 Mo at 2.40 Å", "Bader_charge_e": -0.63}]}], "structure_in_r²SCAN": {"shape": "One H lies between the sites, with 1 C at 1.09 Å, 3 Mo at 2.85 to 2.86 Å and 8 S at 3.02 to 3.18 Å. One C lies 0.46 Å from a 3-fold site of S, with 1 H at 1.09 Å and 3 Mo at 2.11 Å. Those two atoms are 1.09 Å apart.", "largest_force_eV_per_Å": 0.03, "triplet_above_the_closed_shell_at_this_structure_and_k_point_eV": 1.23, "nearest_and_most_shifted_atoms": {"columns": "atom, x, y and z (Å from the defect's middle), Bader charge (e), and initial-state shift (eV; C 1s, Mo 3d and S 2p) from its own site in the perfect crystal, or for one of the defect's own atoms from its reference", "rows": ["H1 0.001 0.001 -0.546 +0.08 –", "C2 -0.001 -0.001 0.546 -0.87 +0.54", "Mo3 1.541 -0.890 1.686 +1.30 -0.69", "Mo4 -0.002 1.780 1.687 +1.30 -0.69", "Mo5 -1.544 -0.890 1.685 +1.30 -0.69", "S6 -0.002 -0.001 3.298 -0.63 -0.54", "S7 1.581 -0.903 -2.958 -0.64 -0.14", "S8 -1.583 -0.902 -2.958 -0.64 -0.14", "S9 -0.001 1.838 -2.959 -0.64 -0.14", "S10 1.551 2.692 0.095 -0.65 -0.48", "S11 1.554 -2.692 0.095 -0.65 -0.47", "S12 -1.554 2.693 0.095 -0.65 -0.48", "S13 -1.558 -2.693 0.094 -0.65 -0.47", "S14 3.110 -0.002 0.095 -0.65 -0.48", "S15 -3.114 -0.001 0.095 -0.65 -0.48", "Mo16 3.167 1.830 1.641 +1.25 -0.44"]}, "references": {"C_S(-2)": "One C lies 0.51 Å from a 3-fold site of S, with 3 Mo at 2.02 to 2.03 Å."}, "primitive_cell_Å": ["3.1690 0.0000 0.0000", "-1.5845 2.7444 0.0000", "0.0000 0.0000 12.3240"], "supercell_matrix": [[4, 0, 0], [0, -1, -1], [3, 5, 0]], "nearest_image_Å": 12.7}, "run_times": ["r²SCAN relaxation in VASP, with core levels and a triplet's single point, 2 runs (120 to 121 atoms): 680 to 742 s each on 16 vCPUs (AMD EPYC).", "r²SCAN relaxation of the perfect cell in VASP, with core levels (120 atoms): 295 s on 16 vCPUs (AMD EPYC).", "r²SCAN single point in VASP, and its Bader charges in critic2, 3 runs (120 to 121 atoms): 157 to 639 s each on 16 vCPUs (AMD EPYC).", "r²SCAN single points without a core hole and with each, in VASP, from a semilocal warm-up, 4 runs (120 to 121 atoms): 483 to 953 s each on 16 vCPUs (AMD EPYC, Intel Xeon).", "HSE06 single point without a core hole, in VASP, from a semilocal warm-up, 3 runs (120 to 121 atoms): 1,096 to 1,389 s each on 16 vCPUs (AMD EPYC).", "HSE06 single point with a core hole, in VASP, from a semilocal warm-up, 6 runs (120 to 121 atoms): 1,152 to 1,817 s each on 16 vCPUs (AMD EPYC, Intel Xeon).", "PBEsol single points without a core hole and with each, in VASP, from a semilocal warm-up, 4 runs (120 to 121 atoms): 191 to 515 s each on 16 vCPUs (AMD EPYC).", "PBEsol single point without a core hole, in VASP, from a semilocal warm-up (120 atoms): 118 s on 16 vCPUs (AMD EPYC)."]}